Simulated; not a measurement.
{"formula": "SrBiIn2O6", "space_group": "R3", "property": "electric field gradients and quadrupole couplings", "method": {"name": "r²SCAN", "program": "dft", "known_error": "In our tests on 74 crystals, none a known magnet or with a U, 83 quadrupole couplings lay typically 10% from the measured ones, but small ones can be far off, and in four salts with nearly degenerate d orbitals Fe's Mössbauer splittings were mostly 1.6 to 3 times too large."}, "notes": ["The gradients are for atoms at rest. Vzz is the tensor's principal value of largest size. A coupling is the size of eQVzz/h, for the isotope's tabulated quadrupole moment Q (Stone, IAEA, INDC(NDS)-0833, 2021, and for Bi arXiv:2503.19488). A site's number counts its element's sites in the structure's order. The gradients are calculated with harder PAW data than usual, which can change the gradients at elements other than Bi by about a tenth.", "Spin–orbit coupling is left out, which can move the gradients at and beside Bi and In. In our tests it moved some heavy elements' by next to nothing, and Bi's in Bi₂Se₃ by over half.", "The gradients are those of the magnetic state, whose order, uneven filling of the orbitals or slight distortion can give a site a gradient or an asymmetry that the structure's symmetry forbids. Where it makes a site's atoms differ, the largest is given. An NQR line leaves out the hyperfine field of that order, which would split it.", "The remaining notes are on the crystal's structure and ground state.", "The gap of an oxide of Zn, Cd, In or tetravalent Sn in r²SCAN is often half the real one.", "r²SCAN can choose the wrong magnetic order, or give one to a crystal that really has none."], "caution": "The crystal's structure or ground state is in some doubt; see the notes after the results.", "values": {"sites": {"Sr": {"Vzz_1e21_V_per_m2": 7.07, "asymmetry": 0.0, "isotope": "87Sr", "quadrupole_coupling_size_MHz": 52.1, "highest_NQR_line_MHz": 8.69}, "Bi": {"Vzz_1e21_V_per_m2": -9.87, "asymmetry": 0.0, "Vzz_axis": "along c", "isotope": "209Bi", "quadrupole_coupling_size_MHz": 101, "highest_NQR_line_MHz": 16.8}, "In1": {"Vzz_1e21_V_per_m2": 0.48, "asymmetry": 0.19, "isotope": "115In", "quadrupole_coupling_size_MHz": 8.89, "highest_NQR_line_MHz": 1.48}, "In2": {"Vzz_1e21_V_per_m2": 5.91, "asymmetry": 0.01, "isotope": "115In", "quadrupole_coupling_size_MHz": 110, "highest_NQR_line_MHz": 18.4}, "O1": {"Vzz_1e21_V_per_m2": -7.59, "asymmetry": 0.49, "isotope": "17O", "quadrupole_coupling_size_MHz": 4.7, "highest_NQR_line_MHz": 1.35}, "O2": {"Vzz_1e21_V_per_m2": -6.99, "asymmetry": 0.14, "isotope": "17O", "quadrupole_coupling_size_MHz": 4.33, "highest_NQR_line_MHz": 1.29}}}, "structure": {"cell": {"a": 5.788, "c": 14.761}, "sites": [["Sr", "3a", 0, 0, 0], ["Bi", "3a", 0, 0, 0.4784], ["In", "3a", 0, 0, 0.2648], ["In", "3a", 0, 0, 0.7698], ["O", "9b", 0.014, 0.382, 0.5294], ["O", "9b", 0.0331, 0.605, 0.0382]], "relaxed_in": "r²SCAN", "starting_structure": "a calculated one from the Alexandria database"}, "ground_state": {"method": "r²SCAN", "program": "dft", "energy_above_hull_meV_per_atom": 75, "magnetic_order": "antiferromagnetic"}, "notes_on_the_results": {"notes": ["By Löwdin's projections, Bi's p orbital along the axis of Vzz holds 0.57 electrons, and the two across it 0.54 each on average. These counts move charge from anions to cations, so they compare only between sites with like neighbours, and to about 0.03 electron. In our tests an imbalance of under 0.2 electron followed the gradient poorly.", "The remaining notes are on the crystal's structure and ground state.", "By the formula's charges, its Bi has a partly filled s shell, so in the real crystal those ions may split into two valences, and have no moments. In our tests the lowest forms of BaBiO₃, SrBiO₃ and BiO₂ had two Bi sites and no moments."]}, "run_times": {"this_property": ["r²SCAN single point with electric field gradients (20 atoms, 392 k-points, spin-polarised, 800 eV cutoff): 7.7 min on 16 vCPUs (AMD EPYC).", "r²SCAN single point (20 atoms, 392 k-points, spin-polarised): 4.3 min on 16 vCPUs (AMD EPYC).", "Together these used 3.2 vCPU-hours."]}}